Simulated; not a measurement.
{"formula": "KCrAs2O7", "space_group": "P-1", "property": "orbital make-up of the electronic states", "method": {"name": "r²SCAN+U (U = 1 eV on Cr), with Löwdin's projections of the states", "program": "our DFT code", "known_error": "In our tests on eleven compounds of Cr to Ni, VASP's U, which acts on other orbitals than our DFT code's, gave the d states 1 to 9 points more of the valence edge, in one made the lowest empty state another band's, and moved the d states' centre up by up to 0.4 eV and the anion's p down by up to 0.6 in the five where those were compared, while another choice of orbitals often changes a share by 10 to 60% of itself."}, "notes": ["Our DFT code projects the states on free atoms' orbitals, made orthogonal by Löwdin's method, and our own script averages over energy, so counts and shares are approximate.", "A shell's centre is the mean energy of the middle 80% of its filled states, over all its element's atoms, and its marks are the means around their 10% and 90% points. Its count includes its share of the bonds, so a formally empty shell has one too.", "What a shell has below the lowest energy that is counted, as in the 2s bands of N, O and F, is left out, so its count can be short.", "Energies are from the valence-band top, and states are counted down to −12 eV, or −17 for K 3p and As 4s. A shell may have gaps between its marks, so its centre is a mean and needn't be a level. Weight in a distant band can pull a mark far out, and the centre too.", "The U lowers the filled states of the shell that it acts on and raises the empty ones, so these figures depend on its size.", "The shares of the highest filled and the lowest empty state are means over any states that are degenerate with them. Those within 0.3 eV can differ, since a flatter band nearby can outweigh that state.", "The rest of the states lies in shells that aren't named, such as most elements' outer s, or in no orbital, as between the atoms. Most metals' empty p shells aren't projected on, so their neighbours' counts and shares take in part of that weight.", "The remaining notes are on the crystal's structure and ground state.", "In our tests on oxides, the gap in r²SCAN with a U missed measured ones by 0.5 eV on average, and was about as often too wide as too narrow.", "r²SCAN+U can choose the wrong magnetic order, or give one to a crystal that really has none."], "structure": {"cell": {"a": 6.321, "b": 6.424, "c": 8.172, "alpha": 96.17, "beta": 104.29, "gamma": 103.95}, "sites": [["K", "1a", 0, 0, 0], ["K", "1b", 0, 0, 0.5], ["Cr", "2i", 0.376, 0.6934, 0.2252], ["As", "2i", 0.1734, 0.4638, 0.8094], ["As", "2i", 0.4834, 0.2477, 0.3336], ["O", "2i", 0.0907, 0.6975, 0.2824], ["O", "2i", 0.2067, 0.6506, 0.978], ["O", "2i", 0.2321, 0.6129, 0.6468], ["O", "2i", 0.3112, 0.3771, 0.2214], ["O", "2i", 0.333, 0.2894, 0.8312], ["O", "2i", 0.4272, 1.0059, 0.2122], ["O", "2i", 0.4465, 0.2376, 0.5283]], "relaxed_in": "r²SCAN+U (U = 1 eV on Cr)", "starting_structure": "a guess, made by putting other elements into another crystal's structure, and relaxing or resizing it with learned potentials"}, "values": {"filled_shells": {"K 3p": {"electrons_per_atom": 6.0, "centre_eV": -11.91, "lower_mark_eV": -12.2, "upper_mark_eV": -11.6}, "Cr 3d": {"electrons_per_atom": 4.0, "centre_eV": -1.88, "lower_mark_eV": -5.4, "upper_mark_eV": -0.1}, "As 4s": {"electrons_per_atom": 0.5, "centre_eV": -9.32, "lower_mark_eV": -10.2, "upper_mark_eV": -7.0}, "As 4p": {"electrons_per_atom": 1.2, "centre_eV": -5.44, "lower_mark_eV": -7.2, "upper_mark_eV": -2.7}, "O 2p": {"electrons_per_atom": 5.0, "centre_eV": -3.13, "lower_mark_eV": -6.7, "upper_mark_eV": -1.2}}, "shares_within_0.3_eV_of_the_valence_band_top_percent": {"Cr 3d": 59, "O 2p": 36, "As 4p": 1, "the rest": 4}, "shares_within_0.3_eV_of_the_conduction_band_bottom_percent": {"Cr 3d": 58, "O 2p": 17, "As 4s": 8, "As 4p": 3, "the rest": 14}, "shares_of_the_highest_filled_state_percent": {"Cr 3d": 56, "O 2p": 39, "As 4p": 1, "the rest": 3}, "shares_of_the_lowest_empty_state_percent": {"Cr 3d": 54, "O 2p": 17, "As 4s": 10, "As 4p": 2, "the rest": 17}}, "ground_state": {"method": "r²SCAN+U", "program": "our DFT code", "energy_above_hull_meV_per_atom": 0, "magnetic_order": "antiferromagnetic"}, "notes_on_the_results": {"notes": ["The highest energy at which K 3p holds most of the states is −11.59 eV, and the next band begins 1.30 eV above that."]}, "run_times": {"this_property": ["Our DFT code, r²SCAN+U single point with density of states (22 atoms, 80 k-points, 630-point k-mesh for the density of states, spin-polarised): 12 min on 16 vCPUs (Intel Xeon)."]}}